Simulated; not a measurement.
{"formula": "C5H9ErN2O8", "space_group": "C222_1", "property": "piezoelectric response", "method": {"name": "r²SCAN+rVV10, from the Berry phases and stresses of strained cells, the Born charges and the vibrations at Γ, at 0 K, with the response to a field in r²SCAN", "program": "our DFT code", "known_error": "In our tests of r²SCAN on three crystals like wurtzite, d₃₃ was 2 to 20% from the measured one, and a soft crystal's coefficients, or those whose electrons' and atoms' parts largely cancel, can be much further off; none of those tests used our PAW files with 4f in the core."}, "notes": ["The H nuclei's zero-point motion is left out, and can change the response greatly where a hydrogen bond is short or a group of atoms turns easily.", "The coefficients are the independent ones of one domain, in Voigt's notation, with x along a and y in the plane of a and b. e is for a held strain, and d for a free crystal. Both change sign in the inverted crystal.", "The remaining notes are on the crystal's structure and ground state.", "Er is calculated as trivalent, with its 4f electrons held in the core, so their moment and levels are left out. Its PAW file is pslibrary's, regenerated with an added f projector that was set by agreement with VASP.", "The gap in r²SCAN+rVV10 is usually too narrow, but the 4f levels that are left out, above all Pr's and Tb's, can really lie inside a wide gap, and make the real one narrower still."], "caution": "Some of these results are doubtful; see the notes after them.", "values": {"largest_longitudinal_e_C_per_m2": null, "largest_longitudinal_d_pC_per_N": null, "largest_shear_d_pC_per_N": null, "size_of_hydrostatic_d_pC_per_N": null, "largest_longitudinal_g_mV_m_per_N": null, "largest_thickness_coupling_k2_percent": null, "largest_shear_thickness_coupling_k2_percent": null, "largest_clamped_film_e31f_C_per_m2": null, "largest_harvesting_figure_GPa": null, "e_C_per_m2": null, "d_pC_per_N": null}, "structure": {"cell": {"a": 6.579, "b": 18.25, "c": 8.317}, "sites": [["N", "8c", 0.1413, 0.0603, 0.1664], ["H", "4a", 0.7463, 0, 0], ["H", "4b", 0, 0.1532, 0.25], ["H", "4b", 0, 0.8117, 0.25], ["H", "8c", 0.16, 0.0048, 0.1725], ["H", "8c", 0.2034, 0.2092, 0.4449], ["H", "8c", 0.2388, 0.0913, 0.0997], ["Er", "4b", 0, 0.3567, 0.25], ["C", "4a", 0.5785, 0, 0], ["C", "4b", 0, 0.0935, 0.25], ["C", "4b", 0, 0.872, 0.25], ["C", "8c", 0.2322, 0.2558, 0.5265], ["O", "8c", 0.0128, 0.4492, 0.429], ["O", "8c", 0.1664, 0.0959, 0.727], ["O", "8c", 0.1735, 0.318, 0.4821], ["O", "8c", 0.1777, 0.2566, 0.1567]], "relaxed_in": "r²SCAN+rVV10", "starting_structure": "a measured one from the Crystallography Open Database"}, "ground_state": {"method": "r²SCAN+rVV10", "program": "our DFT code", "energy_above_hull_meV_per_atom": 123, "magnetic_order_without_4f_moments": "none"}, "notes_on_the_results": {"notes": ["The numbers that follow are only as calculated, and are too unsure to count as results. A small error in the forces would change the coefficients e by more than a quarter, mostly through the vibration at 43 cm⁻¹. That vibration's kinetic energy is 55% O, 21% N and 11% H.", "Piezoelectric stress coefficients, with x along a and y in the plane of a and b: e₁₄ = −0.15, e₂₅ = 0.04 and e₃₆ = 0.02 C/m². Strain coefficients, for a free crystal, as calculated but too unsure to count: d₁₄ = −12.1, d₂₅ = 1.8 and d₃₆ = 2.0 pC/N.", "Elastic constants, with the atoms free and no field: C₁₁ = 76.8, C₁₂ = 37.0, C₁₃ = 33.0, C₂₂ = 95.8, C₂₃ = 51.0, C₃₃ = 50.0, C₄₄ = 12.4, C₅₅ = 19.8 and C₆₆ = 10.9 GPa.", "The longitudinal e is largest in size along (x, y, z) = (0.58, 0.58, 0.58), at −0.04 C/m². Of that, −0.09 comes from the electrons with the atoms held, and +0.05 from the atoms' shifts, to which the vibration at 1626 cm⁻¹ (68% C and 23% O, by kinetic energy) gives +0.03.", "A plate's most nearly longitudinal thickness vibration has a coupling k² of under 0.1%, however the plate is cut. A shear thickness vibration's k² is too unsure to count as a result, since a small error in the forces would change it by more than a quarter.", "A clamped film's transverse coefficient e₃₁,f is too unsure to count as a result, since a small error in the forces would change it by more than a quarter.", "The strain coefficients d are too unsure to count one by one, since together they would change by more than a quarter with C₁₁, C₂₂, … C₆₆ each 1 GPa stiffer and the vibrations stiffer by their likely error. Most of that change comes from the vibrations, the lowest of which is at 43 cm⁻¹. So stiffened, the largest longitudinal d would be 0.3 pC/N, a plate's largest voltage coefficient g would be 6.9 mV m/N and the largest shear coefficient would be 2.3 pC/N. The crystal isn't polar, so an equal pressure on all sides gives no polarisation.", "Those oversensitive figures came out as follows: the shear k² 0.7%, e₃₁,f 0.17 C/m², e₃₁,f²/ε 0.5 GPa, the largest longitudinal d 1.6 pC/N, a plate's largest g 29.9 mV m/N and the largest shear coefficient 12.1 pC/N.", "The lowest vibration at Γ, at 43 cm⁻¹, is too near zero to tell whether the crystal would distort."]}, "run_times": {"this_property": ["Our DFT code, r²SCAN+rVV10 finite-difference Γ-point phonons with their ground state (50 atoms, 24 k-points): 74 min on 16 vCPUs (Intel Xeon).", "Our DFT code, r²SCAN DFPT permittivity and Born charges with their ground state (50 atoms, 24 k-points): 3.1 min on 16 vCPUs (Intel Xeon).", "Our DFT code, r²SCAN+rVV10 single point with Berry-phase polarisation, 7 runs (50 atoms, 48 k-points): 13 to 44 s each on 16 vCPUs, summing to 2.4 min.", "Together these used 21 vCPU-hours."]}}